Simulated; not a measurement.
{"formula": "Sr2CaGe2", "space_group": "P4/mbm", "property": "orbital make-up of the electronic states", "method": {"name": "r²SCAN, with Löwdin's projections of the states", "program": "our DFT code", "known_error": "In our tests on 61 crystals, our DFT code and VASP agreed within 0.05 eV on a centre and 1 point on a share nine times in ten, but another choice of orbitals often changes a share by 10 to 60% of itself, and typically moves a centre by 0.1 eV, or by 0.3 for an early metal's d and 0.7 for a metal's p."}, "notes": ["Our DFT code projects the states on free atoms' orbitals, made orthogonal by Löwdin's method, and our own script averages over energy, so counts and shares are approximate.", "A shell's centre is the mean energy of the middle 80% of its filled states, over all its element's atoms, and its marks are the means around their 10% and 90% points. Its count includes its share of the bonds, so a formally empty shell has one too.", "Energies are from the Fermi level, and states are counted down to −17 eV. A shell may have gaps between its marks, so its centre is a mean and needn't be a level. Weight in a distant band can pull a mark far out, and the centre too.", "Densities of states are of both spins, and are converged to about 5%, except beside narrow peaks and in dips. Those at the Fermi level are averaged over about 0.1 eV, so beside a steep edge they take in its tail.", "The rest of the states lies in shells that aren't named, such as most elements' outer s, or in no orbital, as between the atoms. Most metals' empty p shells aren't projected on, so their neighbours' counts and shares take in part of that weight.", "The empty d shells of Sr and Ca are projected on for the shares, and not for the counts.", "The d shells of Sr and Ca are wide enough to take in part of the neighbours' states, so their weight at the Fermi level can be too high."], "caution": "The crystal's structure or ground state is in some doubt; see the notes after the results.", "values": {"filled_shells": {"Ge 4s": {"electrons_per_atom": 1.7, "centre_eV": -7.68, "lower_mark_eV": -9.0, "upper_mark_eV": -5.3}, "Ge 4p": {"electrons_per_atom": 3.8, "centre_eV": -1.44, "lower_mark_eV": -3.5, "upper_mark_eV": -0.3}}, "states_at_the_fermi_level_per_eV_per_atom": 0.64, "mean_states_per_eV_per_atom_in_ranges_from_the_fermi_level": {"−1.5 to 0 eV": 0.78, "−0.3 to 0 eV": 0.84, "0 to 0.3 eV": 0.44, "0 to 1.5 eV": 0.36}, "shares_at_the_fermi_level_percent": {"Ge 4p": 45, "Sr 4d": 33, "Ca 3d": 15, "the rest": 8}, "states_at_the_fermi_level_per_eV_per_atom_of_its_element": {"Sr 4d": 0.53, "Ca 3d": 0.47, "Ge 4s": 0.005, "Ge 4p": 0.72}}, "structure": {"cell": {"a": 8.059, "c": 4.685}, "sites": [["Sr", "4g", 0.1741, 0.6741, 0], ["Ca", "2b", 0, 0, 0.5], ["Ge", "4h", 0.3875, 0.8875, 0.5]], "relaxed_in": "r²SCAN", "starting_structure": "a calculated one from the Alexandria database"}, "ground_state": {"method": "r²SCAN", "program": "our DFT code", "energy_above_hull_meV_per_atom": 96, "magnetic_order": "ferromagnetic", "kind_of_order_is_decided_in_this_method": false}, "notes_on_the_results": {"notes": ["Within 1.5 eV of the Fermi level the density of states, per eV and atom and averaged over about 0.1 eV, is highest (1.11) at −1.20 eV. It stays above half of that from −1.58 to −0.63 eV, which reaches beyond those 1.5 eV. Within 1.5 eV of the Fermi level it is lowest (0.19) at +0.60 eV.", "The remaining notes are on the crystal's structure and ground state.", "The magnetic order is undecided, since a rougher run with opposed spins, which are slight within the atomic spheres, ended near or below parallel spins and wasn't followed up. DFT often gives a metal weak moments that the real one lacks, so this one's may not be real."]}, "run_times": {"this_property": ["Our DFT code, r²SCAN single point with density of states, 2 runs (10 atoms, 200 k-points, 896-point k-mesh for the density of states, spin-polarised): 35 to 46 s each on 16 vCPUs (AMD EPYC).", "Of these, the runs added for the analysis of the shells (methods run: r²SCAN) used 9.3 vCPU-minutes.", "Of these, the runs added for the analysis of the Fermi level (methods run: r²SCAN) used 12 vCPU-minutes.", "A calculation may also rest on runs that weren't added for it."]}}